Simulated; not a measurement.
{"series": "Responses to fields and strains: Hf0.5Zr0.5O2 with 1 Be on cation sites and 1 anion vacancy, in a cell of 32 formula units, as a (111) film", "what_changes": "the strain", "about": "These values are gathered from the members' own records, and the series may have further members that aren't given here. A pair of members is compared in the methods that have both. The methods disagree on it if two put it in opposite orders, each by more than any stated margin, and it's otherwise too close to tell if one is within that margin. Signs are counted likewise. A percentage is null where the mean size is within the margin. Agreement between methods doesn't show that they're right.", "quantities": [{"quantity": "the polar phase's static permittivity normal to the film", "methods_and_checks": ["DFT, for one domain at 0 K, from structures that the learned potential PET-MAD proposed. Each functional has its own relaxations. Against measurements, the static permittivity of stress-free cells in r²SCAN+rVV10 had errors of −31 to +145% (8 values) in HfO2 and its alloys and −11 to +27% (6 values) in ZrO2 and its alloys."], "members": [{"member": "-2%", "r²SCAN+rVV10": 23.2, "r²SCAN": 24.3, "PBEsol": 24.5, "LDA": 23.0}, {"member": "0%", "r²SCAN+rVV10": 23.1, "r²SCAN": 23.9, "PBEsol": 24.4, "LDA": 23.1}, {"member": "2%", "r²SCAN+rVV10": 26.2, "r²SCAN": 27.5, "PBEsol": 28.2, "LDA": 24.9}], "agreement": {"margin": 0.2, "all methods": {"on_each_member's_sign": {"agree": 3, "disagree": 0}, "on_each_pair's_order": {"agree": 2, "disagree": 0, "too_close_to_tell": 1}}, "r²SCAN against r²SCAN+rVV10": {"on_each_member's_sign": {"agree": 3, "disagree": 0}, "on_each_pair's_order": {"agree": 2, "disagree": 0, "too_close_to_tell": 1}, "mean_difference": 1.07, "mean_absolute_difference_as_percent_of_the_mean_size": 4.4, "mean_absolute_difference_in_changes_between_members_as_percent_of_their_mean_size": 16.1}, "PBEsol against r²SCAN+rVV10": {"on_each_member's_sign": {"agree": 3, "disagree": 0}, "on_each_pair's_order": {"agree": 2, "disagree": 0, "too_close_to_tell": 1}, "mean_difference": 1.53, "mean_absolute_difference_as_percent_of_the_mean_size": 6.3, "mean_absolute_difference_in_changes_between_members_as_percent_of_their_mean_size": 22.6}, "LDA against r²SCAN+rVV10": {"on_each_member's_sign": {"agree": 3, "disagree": 0}, "on_each_pair's_order": {"agree": 2, "disagree": 0, "too_close_to_tell": 1}, "mean_difference": -0.5, "mean_absolute_difference_as_percent_of_the_mean_size": 2.1, "mean_absolute_difference_in_changes_between_members_as_percent_of_their_mean_size": 41.9}}}, {"quantity": "the polar phase's e33, in C/m²", "methods_and_checks": ["DFT, for one domain at 0 K, from structures that the learned potential PET-MAD proposed. Each functional has its own relaxations. Signs are for an axis along the polarisation, as counted from the fluorite structure. This quantity wasn't checked against measurements in HfO2 or ZrO2."], "members": [{"member": "-2%", "r²SCAN+rVV10": -1.78, "r²SCAN": -2.02, "PBEsol": -1.7, "LDA": -1.94}, {"member": "0%", "r²SCAN+rVV10": -1.4, "r²SCAN": -1.23, "PBEsol": -1.33, "LDA": -1.55}, {"member": "2%", "r²SCAN+rVV10": -1.09, "r²SCAN": -1.1, "PBEsol": -1.03, "LDA": -1.07}], "agreement": {"margin": 0.015, "all methods": {"on_each_member's_sign": {"agree": 3, "disagree": 0}, "on_each_pair's_order": {"agree": 3, "disagree": 0}}, "r²SCAN against r²SCAN+rVV10": {"on_each_member's_sign": {"agree": 3, "disagree": 0}, "on_each_pair's_order": {"agree": 3, "disagree": 0}, "mean_difference": -0.0267, "mean_absolute_difference_as_percent_of_the_mean_size": 9.8, "mean_absolute_difference_in_changes_between_members_as_percent_of_their_mean_size": 59.4}, "PBEsol against r²SCAN+rVV10": {"on_each_member's_sign": {"agree": 3, "disagree": 0}, "on_each_pair's_order": {"agree": 3, "disagree": 0}, "mean_difference": 0.07, "mean_absolute_difference_as_percent_of_the_mean_size": 4.9, "mean_absolute_difference_in_changes_between_members_as_percent_of_their_mean_size": 2.9}, "LDA against r²SCAN+rVV10": {"on_each_member's_sign": {"agree": 3, "disagree": 0}, "on_each_pair's_order": {"agree": 3, "disagree": 0}, "mean_difference": -0.0967, "mean_absolute_difference_as_percent_of_the_mean_size": 7.7, "mean_absolute_difference_in_changes_between_members_as_percent_of_their_mean_size": 26.1}}}, {"quantity": "the polar phase's d33 with its plane clamped, in pm/V", "methods_and_checks": ["DFT, for one domain at 0 K, from structures that the learned potential PET-MAD proposed. Each functional has its own relaxations. Signs are for an axis along the polarisation, as counted from the fluorite structure. This quantity wasn't checked against measurements in HfO2 or ZrO2."], "members": [{"member": "-2%", "r²SCAN+rVV10": -3.15, "r²SCAN": -3.83, "PBEsol": -3.15, "LDA": -2.74}, {"member": "0%", "r²SCAN+rVV10": -1.67, "r²SCAN": -1.9, "PBEsol": -1.64, "LDA": -1.28}, {"member": "2%", "r²SCAN+rVV10": 2.25, "r²SCAN": 2.63, "PBEsol": 3.16, "LDA": 1.51}], "agreement": {"margin": 0.05, "all methods": {"on_each_member's_sign": {"agree": 3, "disagree": 0}, "on_each_pair's_order": {"agree": 3, "disagree": 0}}, "r²SCAN against r²SCAN+rVV10": {"on_each_member's_sign": {"agree": 3, "disagree": 0}, "on_each_pair's_order": {"agree": 3, "disagree": 0}, "mean_difference": -0.177, "mean_absolute_difference_as_percent_of_the_mean_size": 18.2, "mean_absolute_difference_in_changes_between_members_as_percent_of_their_mean_size": 19.6}, "PBEsol against r²SCAN+rVV10": {"on_each_member's_sign": {"agree": 3, "disagree": 0}, "on_each_pair's_order": {"agree": 3, "disagree": 0}, "mean_difference": 0.313, "mean_absolute_difference_as_percent_of_the_mean_size": 13.3, "mean_absolute_difference_in_changes_between_members_as_percent_of_their_mean_size": 16.9}, "LDA against r²SCAN+rVV10": {"on_each_member's_sign": {"agree": 3, "disagree": 0}, "on_each_pair's_order": {"agree": 3, "disagree": 0}, "mean_difference": 0.02, "mean_absolute_difference_as_percent_of_the_mean_size": 21.8, "mean_absolute_difference_in_changes_between_members_as_percent_of_their_mean_size": 21.3}}}, {"quantity": "the tetragonal phase's static permittivity normal to the film, with its fourfold axis at about 55° to the film's normal", "methods_and_checks": ["DFT, for one domain at 0 K, from structures that the learned potential PET-MAD proposed. Each functional has its own relaxations. Against measurements, the static permittivity of stress-free cells in r²SCAN+rVV10 had errors of −31 to +145% (8 values) in HfO2 and its alloys and −11 to +27% (6 values) in ZrO2 and its alloys."], "members": [{"member": "-2%", "note": "In every method the tetragonal cell has distorted with the cell's own period, and only 52 to 66% of the Hf and Zr that could have eight bonds keep them. That can halve its permittivity.", "r²SCAN+rVV10": 29.1, "r²SCAN": 27.8, "PBEsol": 30.6, "LDA": 31.5}, {"member": "0%", "note": "In r²SCAN+rVV10, r²SCAN and PBEsol the tetragonal cell has distorted with the cell's own period, and only 59 to 74% of the Hf and Zr that could have eight bonds keep them. That can halve its permittivity.", "r²SCAN+rVV10": 40.9, "r²SCAN": 43.2, "PBEsol": 42.6, "LDA": 36.2}, {"member": "2%", "note": "In every method the tetragonal cell has distorted with the cell's own period, and only 37 to 41% of the Hf and Zr that could have eight bonds keep them. That can halve its permittivity.", "r²SCAN+rVV10": 24.9, "r²SCAN": 25.4, "PBEsol": 26.2, "LDA": 24.6}], "agreement": {"margin": 0.4, "all methods": {"on_each_member's_sign": {"agree": 3, "disagree": 0}, "on_each_pair's_order": {"agree": 3, "disagree": 0}}, "r²SCAN against r²SCAN+rVV10": {"on_each_member's_sign": {"agree": 3, "disagree": 0}, "on_each_pair's_order": {"agree": 3, "disagree": 0}, "mean_difference": 0.5, "mean_absolute_difference_as_percent_of_the_mean_size": 4.3, "mean_absolute_difference_in_changes_between_members_as_percent_of_their_mean_size": 22.5}, "PBEsol against r²SCAN+rVV10": {"on_each_member's_sign": {"agree": 3, "disagree": 0}, "on_each_pair's_order": {"agree": 3, "disagree": 0}, "mean_difference": 1.5, "mean_absolute_difference_as_percent_of_the_mean_size": 4.7, "mean_absolute_difference_in_changes_between_members_as_percent_of_their_mean_size": 2.5}, "LDA against r²SCAN+rVV10": {"on_each_member's_sign": {"agree": 3, "disagree": 0}, "on_each_pair's_order": {"agree": 3, "disagree": 0}, "mean_difference": -0.867, "mean_absolute_difference_as_percent_of_the_mean_size": 7.8, "mean_absolute_difference_in_changes_between_members_as_percent_of_their_mean_size": 44.4}}}, {"quantity": "the monoclinic phase's static permittivity normal to the film, with its long axis (when stress-free) at about 55° to the film's normal, its twofold axis at about 55° to the film's normal and the normal within its acute angle", "methods_and_checks": ["DFT, for one domain at 0 K, from structures that the learned potential PET-MAD proposed. Each functional has its own relaxations. Against measurements, the static permittivity of stress-free cells in r²SCAN+rVV10 had errors of −31 to +145% (8 values) in HfO2 and its alloys and −11 to +27% (6 values) in ZrO2 and its alloys."], "members": [{"member": "-2%", "note": "In every method the monoclinic cell lies 36 to 43% of the way from the pure phase to the tetragonal phase, so its permittivity can be far from an undistorted one's.", "r²SCAN+rVV10": 21.9, "r²SCAN": 22.4, "PBEsol": 22.8, "LDA": 22.1}, {"member": "0%", "note": "In every method the monoclinic cell lies 30 to 36% of the way from the pure phase to the tetragonal phase, so its permittivity can be far from an undistorted one's.", "r²SCAN+rVV10": 24.2, "r²SCAN": 22.6, "PBEsol": 23.3, "LDA": 23.5}], "agreement": {"margin": 0.2, "all methods": {"on_each_member's_sign": {"agree": 2, "disagree": 0}, "on_each_pair's_order": {"agree": 0, "disagree": 0, "too_close_to_tell": 1}}, "r²SCAN against r²SCAN+rVV10": {"on_each_member's_sign": {"agree": 2, "disagree": 0}, "on_each_pair's_order": {"agree": 0, "disagree": 0, "too_close_to_tell": 1}, "mean_difference": -0.55, "mean_absolute_difference_as_percent_of_the_mean_size": 4.6, "mean_absolute_difference_in_changes_between_members_as_percent_of_their_mean_size": 91.3}, "PBEsol against r²SCAN+rVV10": {"on_each_member's_sign": {"agree": 2, "disagree": 0}, "on_each_pair's_order": {"agree": 1, "disagree": 0}, "mean_difference": 0.0, "mean_absolute_difference_as_percent_of_the_mean_size": 3.9, "mean_absolute_difference_in_changes_between_members_as_percent_of_their_mean_size": 78.3}, "LDA against r²SCAN+rVV10": {"on_each_member's_sign": {"agree": 2, "disagree": 0}, "on_each_pair's_order": {"agree": 1, "disagree": 0}, "mean_difference": -0.25, "mean_absolute_difference_as_percent_of_the_mean_size": 2.0, "mean_absolute_difference_in_changes_between_members_as_percent_of_their_mean_size": 39.1}}}]}